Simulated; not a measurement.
{"formula": "YMg2Pd4Zn", "space_group": "R-3m", "property": "orbital make-up of the electronic states", "method": {"name": "r²SCAN, with Löwdin's projections of the states", "program": "our DFT code", "known_error": "In our tests on 61 crystals, our DFT code and VASP agreed within 0.05 eV on a centre and 1 point on a share nine times in ten, but another choice of orbitals often changes a share by 10 to 60% of itself, and typically moves a centre by 0.1 eV, or by 0.3 for an early metal's d and 0.7 for a metal's p."}, "notes": ["Our DFT code projects the states on free atoms' orbitals, made orthogonal by Löwdin's method, and our own script averages over energy, so counts and shares are approximate.", "A shell's centre is the mean energy of the middle 80% of its filled states, over all its element's atoms, and its marks are the means around their 10% and 90% points. Its count includes its share of the bonds, so a formally empty shell has one too.", "In our tests against measurement (in arXiv:1505.05245 and arXiv:2007.11150), r²SCAN put the d states of Zn and Cd 1.6 to 3.2 eV too high.", "Energies are from the Fermi level, and states are counted down to −12 eV, or −17 for Y 4d and Zn 3d. A shell may have gaps between its marks, so its centre is a mean and needn't be a level. Weight in a distant band can pull a mark far out, and the centre too.", "Densities of states are of both spins, and are converged to about 5%, except beside narrow peaks and in dips. Those at the Fermi level are averaged over about 0.1 eV, so beside a steep edge they take in its tail.", "The d shell of Y is wide enough to take in part of the neighbours' states, so its weight in the filled states and at the Fermi level can be too high."], "caution": "Some of these results are doubtful; see the notes after them.", "values": {"filled_shells": {"Y 4d": {"electrons_per_atom": 2.1, "centre_eV": -2.74, "lower_mark_eV": -4.7, "upper_mark_eV": -0.3}, "Pd 4d": {"electrons_per_atom": 9.5, "centre_eV": -3.26, "lower_mark_eV": -4.5, "upper_mark_eV": -2.2}, "Zn 3d": {"electrons_per_atom": 10.0, "centre_eV": -7.28, "lower_mark_eV": -7.4, "upper_mark_eV": -6.9}}, "states_at_the_fermi_level_per_eV_per_atom": 0.42, "mean_states_per_eV_per_atom_in_ranges_from_the_fermi_level": {"−1.5 to 0 eV": 0.31, "−0.3 to 0 eV": 0.44, "0 to 0.3 eV": 0.4, "0 to 1.5 eV": 0.41}, "shares_at_the_fermi_level_percent": {"Y 4d": 22, "Pd 4d": 21, "the rest": 57}, "states_at_the_fermi_level_per_eV_per_atom_of_its_element": {"Y 4d": 0.73, "Pd 4d": 0.18, "Zn 3d": 0.006}}, "structure": {"cell": {"a": 4.524, "c": 22.864}, "sites": [["Y", "3a", 0, 0, 0], ["Mg", "6c", 0, 0, 0.2431], ["Pd", "6c", 0, 0, 0.1273], ["Pd", "6c", 0, 0, 0.3884], ["Zn", "3b", 0, 0, 0.5]], "relaxed_in": "r²SCAN", "starting_structure": "a calculated one from the Alexandria database"}, "ground_state": {"method": "r²SCAN", "program": "our DFT code", "energy_above_hull_meV_per_atom": 73, "magnetic_order": "none"}, "notes_on_the_results": {"notes": ["Within 1.5 eV of the Fermi level the density of states, per eV and atom and averaged over about 0.1 eV, is highest (0.54) at +1.40 eV. Within 1.5 eV of the Fermi level it is lowest (0.20) at −1.25 eV.", "The rest of the states lies in shells that aren't named, such as most elements' outer s, or in no orbital, as between the atoms. At the Fermi level it is so large that the named shells are a poor description. Most metals' empty p shells aren't projected on, so their neighbours' counts and shares take in part of that weight."]}, "run_times": {"this_property": ["Our DFT code, r²SCAN single point with density of states (8 atoms, 9×9×9 k-mesh, 17×17×17 k-mesh for the density of states): 16 s on 16 vCPUs (AMD EPYC)."]}}